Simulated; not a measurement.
{"formula": "YSn3", "space_group": "Amm2", "property": "Bader charges", "method": {"name": "r²SCAN, with Bader's analysis of the density", "program": "our DFT code", "known_error": "In our tests on over 100 crystals, our DFT code's and VASP's mean charges of an element differed by 0.01 e in the median, and by about 0.3 e at most, in perchlorates, where our DFT code's match a calculation with all the electrons."}, "notes": ["Sites are numbered by element in the order of the structure's list, and are given only where an element's atoms differ by 0.05 e or more.", "A Bader charge is not an oxidation state: in a salt it's usually smaller, and in an alloy it also counts how the atoms share the space.", "Our own script averages the atoms' charges, and gives any maximum of the density on a bond between two like atoms of a non-metal or metalloid to those atoms.", "Electrons between the atoms, as in an electride, count as an atom's unless the density has a maximum there.", "The values leave out spin–orbit coupling.", "The remaining notes are on the crystal's structure and ground state.", "A real form can lie above another if it is made at high pressure or temperature. DFT can also misrank two forms, as r²SCAN puts rutile above anatase, and hcp Co above bcc.", "r²SCAN puts grey tin, the reference for Sn, about 0.1 eV per atom too far below white tin, the metal (against the real difference in Mehl et al., arXiv:2010.07168). So a metal's formation energy can be about 0.1 eV too high for each Sn atom, as our fit to measured intermetallics also finds, with a wide scatter. That changes its energy above the hull only where elemental Sn is a competing phase."], "caution": "The crystal's structure or ground state is in some doubt; see the notes after the results.", "values": {"mean_charges_e": {"Y": 1.53, "Sn": -0.51}, "charges_of_unlike_sites_e": {"Sn1": -0.27, "Sn2": -0.5, "Sn3": -0.65, "Sn4": -0.86, "Sn5": -0.26, "Sn6": -0.51}, "mean_basin_volumes_Å3": {"Y": 17.4, "Sn": 30.2}}, "structure": {"cell": {"a": 4.415, "b": 4.407, "c": 22.212}, "sites": [["Y", "2a", 0, 0, 0], ["Y", "2b", 0.5, 0, 0.2726], ["Sn", "2a", 0, 0, 0.1509], ["Sn", "2a", 0, 0, 0.3875], ["Sn", "2a", 0, 0, 0.7644], ["Sn", "2b", 0.5, 0, 0.526], ["Sn", "2b", 0.5, 0, 0.6581], ["Sn", "2b", 0.5, 0, 0.8881]], "relaxed_in": "r²SCAN", "starting_structure": "a calculated one from the Materials Project"}, "ground_state": {"method": "r²SCAN", "program": "our DFT code", "energy_above_hull_meV_per_atom": 118, "magnetic_order": "none"}, "notes_on_the_results": {"notes": ["The remaining notes are on the crystal's structure and ground state.", "Another structure of this formula, one built by analogy with a form of YGe₃, in space group Cmcm, lies 113 meV per atom below the crystal."]}, "run_times": {"this_property": ["Our DFT code, r²SCAN single point with Bader charges (8 atoms, 480 k-points): 39 s on 4 vCPUs (AMD EPYC)."]}}